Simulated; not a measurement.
{"formula": "K2CdAu4S4", "space_group": "Ibam", "property": "relaxed structure and formation energy", "method": {"name": "r²SCAN", "program": "our DFT code", "known_error": "On compounds other than oxides and halides in our tests, it missed measured formation enthalpies by 0.06 eV per atom and volumes by 1.6% on average. Its competing phases and elements may have used any of our builds. Put on one zero, their energies agreed within 0.13 meV per atom in nine of ten, but about one magnetic run in fifty ended in another state."}, "notes": ["A learned potential took the relaxation's first steps, and DFT finished it. No distortion of lower symmetry was looked for, except any that an order of spins or orbitals brings, so the crystal may be unstable against one.", "The values with spin–orbit coupling rest on a further run, with no atom moved. All the others leave it out. In our tests on six compounds, our DFT code and VASP differed by 0.01 eV per atom on average in the coupling's effect on the formation energy.", "The hull is built from a list of measured and predicted phases of these elements, in the same method. Most of those were relaxed by a learned potential and then loosely by DFT, which in a few left the potential's cell as it was.", "In our tests the cohesive energies of 22 transition metals missed by 0.4 eV per atom on average, and a compound carries its elements' errors in proportion.", "A label such as Au1 counts that element's sites, in the structure's order.", "The formation energy is relative to bcc K, hcp Cd, fcc Au and orthorhombic S₈.", "Our list of phases has no other structure of this formula, so none was compared.", "The gap in r²SCAN is typically 20 to 30% too narrow, by our tests.", "With spin–orbit coupling a gap in r²SCAN is usually too narrow, so it needn't be nearer the real one than the gap without."], "caution": "Some of these results are doubtful; see the notes after them.", "structure": {"cell": {"a": 7.027, "b": 10.628, "c": 14.737}, "sites": [["K", "8j", 0.1632, 0.152, 0], ["Cd", "4a", 0, 0, 0.25], ["Au", "8e", 0.25, 0.25, 0.25], ["Au", "8i", 0, 0.5, 0.1363], ["S", "16k", 0.2177, 0.1117, 0.3703]], "relaxed_in": "r²SCAN", "before_relaxation": {"source": "a measured one from the Crystallography Open Database", "space_group": "Ibam", "cell": {"a": 6.973, "b": 10.568, "c": 14.69}, "sites": [["K", "8j", 0.16, 0.15, 0], ["Cd", "4a", 0, 0, 0.25], ["Au", "8e", 0.25, 0.25, 0.25], ["Au", "8i", 0, 0.5, 0.1385], ["S", "16k", 0.215, 0.11, 0.3707]]}}, "values": {"formation_energy_eV_per_atom": -0.694, "energy_above_hull_meV_per_atom": 0, "cohesive_energy_eV_per_atom": 3.26, "band_gap_eV": 2.26, "gap_is_direct": false, "least_direct_gap_eV": 2.47, "density_g_per_cm3": 6.68, "volume_Å3_per_atom": 25.01, "magnetic_order": "none", "formation_energy_with_spin_orbit_eV_per_atom": -0.681, "band_gap_with_spin_orbit_eV": 2.15, "least_direct_gap_with_spin_orbit_eV": 2.34, "dimensions_of_bonding": 3, "is_polar": false, "nearest_neighbours_Å": {"Au–S": 2.31, "Cd–S": 2.63, "K–S": 3.26}, "neighbours": {"K": "6 S (2 at 3.26, 2 at 3.32 and 2 at 3.41 Å)", "Cd": "4 S at 2.63 Å and 4 Au at 3.19 Å [CdS₄ tetrahedron, angles 95 to 126°]", "Au1": "2 S at 2.31 Å (180° apart) and 2 Cd at 3.19 Å", "Au2": "2 S at 2.31 Å (175° apart)", "S": "2 Au at 2.31 Å (102° apart), 1 Cd at 2.63 Å and 3 K (1 at 3.26, 1 at 3.32 and 1 at 3.41 Å)"}, "shortest_distances_of_other_pairs_Å": {"Au–Au": 3.35, "K–Au": 3.5, "K–K": 3.96}, "lowest_mixture_of_other_formulas": [{"formula": "K4Au6S5", "space_group": "P-62c", "share_of_atoms": 0.455, "formation_energy_eV_per_atom": -0.749, "structure_is_from": "the Materials Project"}, {"formula": "KAu3S2", "space_group": "P2_1/m", "share_of_atoms": 0.364, "formation_energy_eV_per_atom": -0.522, "structure_is_from": "our own calculations"}, {"formula": "CdS", "space_group": "P6_3mc", "share_of_atoms": 0.182, "formation_energy_eV_per_atom": -0.81, "structure_is_from": "the Materials Project"}], "energy_above_that_mixture_meV_per_atom": -17}, "measured": ["Measured at an unlisted temperature: a = 6.973 Å, b = 10.568 Å and c = 14.690 Å (Chemistry - A European Journal, 1998; COD 1510535). The relaxed volume is 1.7% larger. In the measured cell, the relaxed fractional coordinates put every atom within 0.04 Å of its measured place.", "Measured on K2Au4CdS4 (orthorhombic): band gap 2.79 eV.", "Measured: volume 24.60 Å³/atom (diffraction)."], "notes_on_the_results": {"notes": ["The relaxed crystal is itself among the listed phases, one from the Materials Project, and the Materials Project or the COD lists a sample in its space group.", "No moments survive from a start with parallel spins.", "The band gap is indirect, from the zone-boundary point k = (0.5, 0.5, 0) to the zone-boundary point k = (0, 0, 1). The least direct gap lies at Γ. Here k is in the reciprocal axes of the conventional cell.", "Its band edges weren't searched for again with spin–orbit coupling, so its gap with that may be too wide."]}, "run_times": {"relaxation_and_ground_state": ["Our DFT code, r²SCAN single point, 3 runs (22 atoms): from 14 s (16 k-points) to 44 s (24 k-points, spin-polarised) on 4 vCPUs (AMD EPYC), summing to 81 s.", "Our DFT code, r²SCAN relaxation (22 atoms, 24 k-points, 5 steps): 12 s on 16 vCPUs (AMD EPYC).", "Our DFT code, r²SCAN single point with band energies, 2 runs (22 atoms, 24 k-points): 14 s (bands at 22 k-points) and 16 s (bands at 36 k-points) on 16 vCPUs (AMD EPYC).", "Our DFT code, r²SCAN+SOC single point with band energies (22 atoms, 16 k-points, bands at 9 k-points): 20 s on 16 vCPUs (AMD EPYC).", "Together these used 22 vCPU-minutes."]}}